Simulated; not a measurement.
{"formula": "BaSi4O9", "space_group": "P321", "property": "Seebeck coefficient against doping and temperature", "of": {"carriers": "holes"}, "method": {"name": "Boltzmann equation at a constant relaxation time, on r²SCAN's bands with spin–orbit coupling", "program": "The DFT code and BoltzTraP2 26.3.1", "known_error": "In our only tests with gaps over 1 eV in r²SCAN, on three oxides and TiCoSb, whose gaps reach 2.2 eV, it fell short of all 14 measured coefficients, typically by a third. Our checks add no k-points between the lines that a note describes, so a value can occasionally be off by several times what they show, above all where many bands cross near an edge, as in a supercell."}, "notes": ["Each mass is that of one parabolic band with as many holes and the same conductivity or Seebeck coefficient.", "While one sign of carrier conducts, the coefficient depends on how the relaxation time changes with energy, and not on its length. The second set of values has scattering in proportion to the density of states, which in doped crystals missed measurements by more, nearly always falling short, and sometimes had the wrong sign.", "Doping only moves the Fermi level in the static crystal's bands, which is crude at 10²¹ per cm³. Phonon drag and polarons are left out, and whether the crystal can be so doped or so heated isn't calculated.", "The remaining notes are on the crystal's structure and ground state.", "The measured crystal that matches it was made under high pressure, and may be only metastable at normal pressure.", "A real form can lie above another if it is made at high pressure or temperature. DFT can also misrank two forms, as r²SCAN puts rutile above anatase, and hcp Co above bcc.", "The gap in r²SCAN is typically 20 to 30% too narrow, by our tests."], "caution": "Some of these results are doubtful; see the notes after them.", "values": {"net_doping_per_cm3": [1e+18, 1e+19, 1e+20, 1e+21], "seebeck_coefficient_microvolt_per_K": {"300 K": [660, 462, 268, 103], "600 K": [741, 543, 345, 154], "900 K": [782, 584, 385, 190]}, "seebeck_coefficient_with_scattering_by_density_of_states_microvolt_per_K": {"300 K": [598, 400, 209, 63], "600 K": [689, 491, 294, 109], "900 K": [736, 538, 340, 146]}, "seebeck_coefficient_by_axis_microvolt_per_K": {"a": {"300 K": [620, 422, 226, 48], "600 K": [690, 492, 294, 102], "900 K": [741, 543, 345, 153]}, "c": {"300 K": [669, 471, 278, 110], "600 K": [749, 550, 353, 159], "900 K": [787, 588, 390, 194]}}, "conductivity_over_relaxation_time_1e18_per_ohm_m_s": {"300 K": [0.011, 0.11, 1.1, 9.2], "600 K": [0.0082, 0.082, 0.81, 7.1], "900 K": [0.006, 0.06, 0.6, 5.3]}, "conductivity_over_relaxation_time_by_axis_1e18_per_ohm_m_s": {"a": {"300 K": [0.0031, 0.031, 0.29, 1.7], "600 K": [0.0016, 0.016, 0.16, 1.1], "900 K": [0.00096, 0.0096, 0.093, 0.72]}, "c": {"300 K": [0.026, 0.26, 2.6, 24], "600 K": [0.021, 0.21, 2.1, 19], "900 K": [0.016, 0.16, 1.6, 15]}}, "fermi_level_below_the_valence_band_top_eV": {"300 K": [-0.13, -0.07, -0.01, 0.08], "600 K": [-0.33, -0.21, -0.09, 0.05], "900 K": [-0.55, -0.37, -0.19, 0.0]}, "conductivity_mass_in_electron_masses": {"300 K": [2.6, 2.6, 2.7, 3.0], "600 K": [3.4, 3.4, 3.5, 4.0], "900 K": [4.7, 4.7, 4.7, 5.3]}, "seebeck_mass_in_electron_masses": {"300 K": [3.6, 3.6, 3.7, 3.7], "600 K": [3.4, 3.4, 3.4, 3.2], "900 K": [3.1, 3.1, 3.1, 2.9]}, "highest_power_factor_over_relaxation_time_1e10_W_per_m_K2_s": {"300 K": 11, "600 K": 17, "900 K": 19}, "doping_at_that_power_factor_per_cm3": {"300 K": 5e+20, "600 K": 7e+20, "900 K": 1e+21}, "seebeck_coefficient_at_that_power_factor_microvolt_per_K": {"300 K": 145, "600 K": 182, "900 K": 190}, "gap_of_these_bands_eV": 5.32}, "structure": {"cell": {"a": 11.266, "c": 4.487}, "sites": [["Ba", "3e", 0.3343, 0, 0], ["Si", "1a", 0, 0, 0], ["Si", "2d", "1/3", "2/3", 0.9032], ["Si", "3f", 0.8188, 0, 0.5], ["Si", "6g", 0.1477, 0.6649, 0.4125], ["O", "3f", 0.5289, 0, 0.5], ["O", "6g", 0.0713, 0.1491, 0.7657], ["O", "6g", 0.1114, 0.7863, 0.33], ["O", "6g", 0.186, 0.6018, 0.1308], ["O", "6g", 0.2586, 0.7406, 0.6759]], "relaxed_in": "r²SCAN", "starting_structure": "a measured one from the Crystallography Open Database"}, "ground_state": {"method": "r²SCAN", "program": "dft", "energy_above_hull_meV_per_atom": 30, "magnetic_order": "none"}, "notes_on_the_results": {"notes": ["The bands have a gap of 5.32 eV, against a gap of 5.32 eV without spin–orbit coupling.", "Within 0.3 eV of their top, the valence bands have maxima at Γ (one valley), at M (one valley, with one spin, 0.06 eV lower), at K (2 valleys, 0.08 eV lower), at a point near k = (0, 0.47, 0.3) (2 valleys, 0.18 eV lower) and further off at other points. Here k is in the reciprocal axes of the conventional cell. Valleys with a barrier of under 15 meV between them count as one. Where the coupling parts the spins, a valley that is named for a point may lie beside it. Where two bands cross, the interpolation can make the crossing look like a valley.", "The sums count the calculated bands' states within 1.2 eV of the band edges, with BoltzTraP2's limit on the Fermi function's argument (fd._FD_XMAX) set to 60. For the second set, our script finds the mean squared velocity at each energy in bins of 0.005 meV, on up to eight randomly shifted k-meshes.", "BoltzTraP2 interpolated the bands from 562 k-points that symmetry leaves distinct, and misses further points near the edges by about 2 meV. The crystal's lattice planes lie up to 9.8 Å apart, so each k-point near a band edge was put on a line of 16 across the zone, at right angles to those planes. As a check, the sums were repeated with lines of half as many, with other random shifts. That changes the given tables of Seebeck coefficients and conductivities by 1% or less, with a coefficient's size taken as at least 86 μV/K and at most 500.", "The values without an axis are for grains of all orientations side by side. It can conduct under 5% as well in the plane of a and b as it does at best, so the coefficient there is of little use.", "The highest power factor is sought among the dopings of 10¹⁷ to 10²¹ per cm³ that give the coefficient the carriers' own sign, and leave the Fermi level within 0.5 eV of the gap. At 900 K it is still rising at one of those limits.", "The remaining notes are on the crystal's structure and ground state.", "The crystal's relaxation began in space group P3 with 42 atoms in the primitive cell, and ended within 0.03 Å of the higher symmetry of space group P321.", "Another structure of this formula, one from the Materials Project in space group P-6c2, lies 21 meV per atom below the crystal."]}, "run_times": {"this_property": ["r²SCAN+SOC single point with band energies, 6 runs (42 atoms, 20 k-points): from 36 s (bands at 12 k-points) to 20 min (bands at 169 k-points) on 16 vCPUs, summing to 47 min.", "BoltzTraP2, band interpolation and Boltzmann transport, 2 runs (42 atoms, 44 bands): 49 s (562 irreducible k-points) and 50 s (242 irreducible k-points) on 4 vCPUs (AMD EPYC).", "BoltzTraP2, band interpolation and search for valleys (42 atoms, 44 bands, 62 irreducible k-points): 1 s on 4 vCPUs (AMD EPYC).", "Together these used 13 vCPU-hours."]}}